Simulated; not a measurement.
{"formula": "WS2", "space_group": "P6_3/mmc", "property": "point defect", "of": {"defect": "Ga on W's site"}, "method": {"name": "r²SCAN+rVV10 supercell at one k-point, searched from several starting structures in PBEsol, corrected for its size, and set against HSE06's band edges, with the energies of the states that are stable or nearly so from a larger supercell of 114 atoms", "program": "VASP 6.6.1, with our DFT code for the band edges and the permittivity, and pydefect 0.10.1 for the correction", "known_error": "This sort of defect wasn't checked systematically, but donors' levels deeper than 0.1 eV were 0.4 eV from measured ones on average, and anion vacancies' 0.6 eV; formation energies were 0.5 eV off for Schottky and Frenkel pairs, nearly all in halides, and a like calculation of neutral oxygen vacancies was 0.8 eV off; those tests had no larger supercell."}, "notes": ["Charges from +1 to −1 were calculated, in a supercell of 54 atoms whose images lie 9.5 Å apart. There, at one mean-value k-point, away from Γ, VASP relaxed eleven defect structures with PBEsol, and then, with r²SCAN+rVV10, the best at each charge that the defect held. A relaxation stops, often at its first step in the second functional, once it is predicted to gain under 4 meV more in the first or 8 meV in the second, and that gain is counted. One that runs out of steps may have up to 50 meV left. The size correction (after Kumagai and Oba) uses a static permittivity of 5.4 to 13.3 by axis.", "The remaining notes are on the crystal's structure and ground state.", "The gap in r²SCAN+rVV10 is typically 20 to 30% too narrow, by our tests."], "caution": "Some of these results are doubtful; see the notes after them.", "structure": {"cell": {"a": 3.17, "c": 12.492}, "sites": [["W", "2c", "1/3", "2/3", 0.25], ["S", "4f", "1/3", "2/3", 0.6249]], "relaxed_in": "r²SCAN+rVV10", "starting_structure": "a measured one from the Crystallography Open Database"}, "values": {"host_band_gap_eV": 1.58, "stable_charges": [0, -1], "further_charges_may_be_stable": true, "transition_levels": [{"charges": "0/-1", "above_valence_band_eV": 0.5, "below_conduction_band_eV": 1.08}], "formation_energy_with_fermi_level_at_valence_band_top_eV": {"+1": 4.24, "0": 3.92, "-1": 4.42}, "formation_energy_with_fermi_level_in_mid_gap_eV": null, "growth_for_these_energies": {"favours_the_defect": "most", "chemical_potentials_from_elements_at_0_K_eV": {"Ga": -2.04, "W": -2.75}, "in_equilibrium_with": ["elemental S", "solid Ga₂S₃ from the Materials Project"]}, "unpaired_electrons": {"0": 1, "-1": null}, "capture_of_a_carrier": {"charge_before": 0, "captures": "electron", "zero_phonon_line_eV": 1.08, "relaxation_energy_eV": 0.07, "mean_phonon_energy_meV": null, "huang_rhys_factor": null, "classical_barrier_to_nonradiative_capture_eV": null, "emission_peak_if_radiative_eV": 1.01, "emission_width_at_300_K_eV": 0.14}}, "ground_state": {"method": "r²SCAN+rVV10", "program": "our DFT code", "energy_above_hull_meV_per_atom": 0, "magnetic_order": "none"}, "notes_on_the_results": {"notes": ["Aligned by the mean electrostatic potential, HSE06's valence-band top lies 0.23 eV below r²SCAN+rVV10's, and its conduction-band bottom 0.20 eV above r²SCAN+rVV10's, whose gap is 1.15 eV with the supercell's settings. These values leave out spin–orbit coupling, which narrows the ground state's gap by 0.05 eV. Unless it is said below, a deep level stays put while those edges move, so its depth changes by that edge's shift.", "With r²SCAN+rVV10, VASP also relaxed the states that are stable or nearly so in a larger supercell, of 114 atoms whose images lie 13.8 Å apart, and corrected them likewise. That changed their energies by +0.18 eV at +1, +0.06 eV at 0 and +0.12 eV at −1. The results include those changes, while the structures, the relaxation that follows a capture and any other state's energy are the first cell's. Counting from the valence-band top, the first cell alone gave (0/−1) at 0.43 eV. A still larger cell might move the formation energy by up to as much again, either way.", "No positive state was found to be stable in the gap (though the crossing (+1/0) lies only 0.32 eV inside the valence band).", "At a charge of −1, it has 6 S at 2.42 to 2.46 Å, where W had 6 S at 2.41 Å. At a charge of 0, with one unpaired electron and 72% of the atoms' spin on three W, it has 6 S at 2.46 Å, where W had 6 S at 2.41 Å.", "At a charge of 0 the defect can capture an electron from the conduction-band bottom, which frees 1.08 eV. The atoms then move, by 1.2 amu^½ Å in mass-weighted distance, and give 0.07 eV to phonons, so the emission peaks at 1.01 eV. They relax too little within the cell for the phonons' energy to be told from noise, but by a classical estimate the band is 0.14 eV wide at half its height at 300 K. As it came, that energy is 30 meV, for a Huang–Rhys factor of 2.3, which is only for information. The two states' parabolas cross 3.6 eV up, which is the classical barrier to capture without light. Any error in HSE06's gap passes into these energies. With so little relaxation the barrier can't be told from noise either. In our tests in GaN, this method's emission peaks were 0.15 to 0.9 eV too low.", "The spin isn't settled, since in the first supercell, with two unpaired electrons the charge of −1 lies only about 0.03 eV higher than with none. Not every starting structure settled in the search for a distortion that traps a hole at a charge of −1, so a lower state at a charge of 0 may have been missed.", "These numbers aren't settled, and are only for information. In mid-gap the formation energy came out at 3.63 eV.", "No charge more negative than −1 was calculated, though it may reach one, so a level may be missing, and the formation energy too high. This Ga has three valence electrons fewer than the W that it replaces, so the defect could take electrons as far as a charge of −3, and may well have further acceptor levels. Each charge's spin was chosen at a k-point that splits degenerate levels, and in PBEsol unless another came close there, so a higher one may be the true one. Only the nearest neighbours are listed, so longer bonds may be left out.", "The functionals r²SCAN+rVV10 and HSE06 agree that this defect can turn negative (an acceptor level), and that it is stable at a charge of 0 and −1. A level counts here however deep it is, and needn't dope the crystal. Further charges may be stable in each. The one level that can be compared is (0/−1): r²SCAN+rVV10 and HSE06 put it 32% and 31% of the way up their gaps, and differ by 1% of the gap. These results aren't independent: the hybrid starts from r²SCAN+rVV10's structures and spins and tries no other charge, and r²SCAN+rVV10 takes HSE06's band edges. The defect wasn't calculated in DD-RSH-CAM.", "Across a series of dopants on W's site in this crystal, r²SCAN+rVV10, HSE06 and DD-RSH-CAM agree on the trend of the levels that all three give as values. Among 7 dopants, 22 pairs of those levels have the same charges and lie at least 5% of the gap apart in some functional, and all three put 22 of these pairs in the same order. That leaves out any level that one of them doesn't settle, on which they may agree less. On whether a dopant can turn positive, negative, both or neither anywhere in the gap, they agree for 7 of the 7 whose stable charges all three give."]}, "run_times": {"this_property": ["Our DFT code, r²SCAN single point, 2 runs (6 atoms): 5 s (98 k-points) and 5 s (432 k-points) on 4 vCPUs (AMD EPYC).", "Our DFT code, r²SCAN single point with band energies, 4 runs (6 atoms): from 4 s (98 k-points, bands at 7 k-points) to 5 s (98 k-points, bands at 21 k-points) on 4 vCPUs (AMD EPYC), summing to 18 s.", "Our DFT code, HSE06 single point with band energies (6 atoms, 243 k-points, bands at 4 k-points): 33 s on 16 vCPUs (AMD EPYC).", "Our DFT code, r²SCAN DFPT Γ-point phonons, permittivity and Born charges with their ground state (6 atoms, 243 k-points, further k-points of its own for the field's response): 18 s on 16 vCPUs (AMD EPYC).", "pydefect, finite-size charge corrections, 19 runs: 2 to 3 s each on 4 vCPUs (AMD EPYC), summing to 43 s.", "Its runs, timed or not, include those on the perfect crystal, and any on an element, but not those behind its hull of competing phases."]}}